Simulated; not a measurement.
{"formula": "Ba2PrNbO6", "space_group": "P2_1/c", "property": "elastic stiffness", "method": {"name": "r²SCAN, from the stresses under small strains with the atoms relaxed, at 0 K", "program": "our DFT code", "known_error": "In our tests of r²SCAN on semiconductors and insulators without moments, the bulk modulus was typically 6% from the measured one (167 crystals), and the shear modulus 4%, mostly too high (57)."}, "notes": ["The remaining notes are on the crystal's structure and ground state.", "Pr is calculated as trivalent, with its 4f electrons held in the core, so their moment and levels are left out. Its PAW file is pslibrary's, regenerated with an added f projector that was set by agreement with VASP.", "Pr's filled 4f level can really lie above the anions' bands, and narrow the gap greatly.", "The gap in r²SCAN is usually too narrow, unless a real 4f level lies inside it."], "caution": "Some of these results are doubtful; see the notes after them.", "values": {"bulk_modulus_GPa": null, "shear_modulus_GPa": null, "young_modulus_GPa": null, "poisson_ratio": null, "elastically_stable": null, "elastic_constants_GPa": null, "density_g_per_cm3": 6.25}, "measured": ["Measured on PrBa2NbO6 (Fm-3m): density 6.462 g/cm³."], "structure": {"cell": {"a": 6.144, "b": 6.085, "c": 10.512, "beta": 125.21}, "sites": [["Ba", "4e", 0.2579, 0.0051, 0.7517], ["Pr", "2a", 0, 0, 0], ["Nb", "2d", 0.5, 0, 0.5], ["O", "4e", 0.2033, 0.0033, 0.2726], ["O", "4e", 0.3048, 0.7247, 0.0377], ["O", "4e", 0.3182, 0.2619, 0.0379]], "relaxed_in": "r²SCAN", "starting_structure": "a calculated one from the Materials Project"}, "ground_state": {"method": "r²SCAN", "program": "our DFT code", "energy_above_hull_meV_per_atom": 0, "magnetic_order_without_4f_moments": "none"}, "notes_on_the_results": {"notes": ["A strain of about 1% moves atoms by up to 0.42 Å, too far for the stresses to be taken as linear in it, so there are no reliable elastic constants. The crystal is very soft along that motion, or unstable. Atoms of the site O2, counting that element's sites in the structure's order, move furthest, one of them roughly along [011], under the strain ε₅ = −1.5%, ε₆ = +1.5% (x along a and y in the plane of a and b).", "A linear fit to the stresses all the same gives, in GPa, C₁₁ = 221, C₁₂ = 114, C₁₃ = 92.3, C₂₂ = 209, C₂₃ = 66.4, C₃₃ = 230, C₄₄ = 26.2, C₅₅ = 21.6, C₆₆ = 29.7, C₁₅ = −7.3, C₂₅ = 1.6, C₃₅ = 7.7, C₄₆ = 1.5 (atoms relaxed under strains of about 1%, x along a and y in the plane of a and b). Hill's mean of those gives a bulk modulus of 133 GPa and a shear modulus of 36.9 GPa. These numbers may be far off, and don't count as results."]}, "run_times": {"this_property": ["Our DFT code, r²SCAN relaxation in a fixed cell for the elastic constants, 8 runs (20 atoms, 75 k-points): from 11 s (5 steps) to 41 s (6 steps) on 16 vCPUs, summing to 3.2 min."]}}